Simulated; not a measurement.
{"formula": "Sr2CaBiN", "space_group": "P4/mmm", "property": "relaxed structure and formation energy", "method": {"name": "r²SCAN+rVV10", "program": "our DFT code", "known_error": "On compounds with a large volume per atom in our tests, it missed measured formation enthalpies by 0.06 eV per atom and volumes by 1.7% on average. Its competing phases and elements may have used one too. Put on one zero, their energies agreed within 0.13 meV per atom in nine of ten, but about one magnetic run in fifty ended in another state."}, "notes": ["A learned potential took the relaxation's first steps, and DFT finished it. No distortion of lower symmetry was looked for, except any that an order of spins or orbitals brings, so the crystal may be unstable against one.", "The values with spin–orbit coupling rest on a further run, with no atom moved. All the others leave it out. In our tests on six compounds, our DFT code and VASP differed by 0.01 eV per atom on average in the coupling's effect on the formation energy.", "The hull is built from a list of measured and predicted phases of these elements, in the same method. Most of those were relaxed by a learned potential and then loosely by DFT, which in a few left the potential's cell as it was.", "Without spin–orbit coupling, which lowers free atoms of Tl, Pb, Bi and Po, the cohesive energy is too high.", "Our list of phases has no other structure of this formula, so none was compared.", "Its two gaps alone don't show whether spin–orbit coupling has inverted the bands.", "Without spin–orbit coupling, the gap in r²SCAN+rVV10 of a compound of Pb, Bi or Po can be far wider than the real one, as it is in PbTe and Bi₂Te₃.", "With spin–orbit coupling a gap in r²SCAN+rVV10 is usually too narrow, unless the bands are inverted, so it needn't be nearer the real one than the gap without."], "caution": "Some of these results are doubtful; see the notes after them.", "structure": {"cell": {"a": 5.196, "c": 4.903}, "sites": [["Sr", "2e", 0, 0.5, 0.5], ["Ca", "1a", 0, 0, 0], ["Bi", "1c", 0.5, 0.5, 0], ["N", "1b", 0, 0, 0.5]], "relaxed_in": "r²SCAN+rVV10", "before_relaxation": {"source": "a calculated one from the Alexandria database", "space_group": "P4/mmm", "cell": {"a": 5.259, "c": 4.95}, "sites": [["Sr", "2e", 0, 0.5, 0.5], ["Ca", "1a", 0, 0, 0], ["Bi", "1c", 0.5, 0.5, 0], ["N", "1b", 0, 0, 0.5]]}}, "values": {"formation_energy_eV_per_atom": -1.142, "energy_above_hull_meV_per_atom": 16, "cohesive_energy_eV_per_atom": 3.83, "band_gap_eV": 0.37, "gap_is_direct": true, "least_direct_gap_eV": 0.37, "density_g_per_cm3": 5.5, "volume_Å3_per_atom": 26.47, "magnetic_order": "none", "formation_energy_with_spin_orbit_eV_per_atom": -1.126, "band_gap_with_spin_orbit_eV": 0.07, "least_direct_gap_with_spin_orbit_eV": 0.07, "dimensions_of_bonding": 3, "is_polar": false, "nearest_neighbours_Å": {"Ca–N": 2.45, "Sr–N": 2.6, "Sr–Bi": 3.57}, "neighbours": {"Sr": "2 N at 2.60 Å (180° apart), 4 Ca at 3.57 Å and 4 Bi at 3.57 Å", "Ca": "2 N at 2.45 Å (180° apart), 8 Sr at 3.57 Å and 4 Bi at 3.67 Å", "Bi": "8 Sr at 3.57 Å and 4 Ca at 3.67 Å [cuboctahedron]", "N": "2 Ca at 2.45 Å and 4 Sr at 2.60 Å [NCa₂Sr₄ octahedron]"}, "shortest_distances_of_other_pairs_Å": {"Sr–Sr": 3.67}, "lowest_mixture_of_other_formulas": [{"formula": "Sr3BiN", "space_group": "Pm-3m", "share_of_atoms": 0.667, "formation_energy_eV_per_atom": -1.11, "structure_is_from": "the Materials Project"}, {"formula": "Ca3BiN", "space_group": "Pm-3m", "share_of_atoms": 0.333, "formation_energy_eV_per_atom": -1.254, "structure_is_from": "the Materials Project"}], "energy_above_that_mixture_meV_per_atom": 16}, "notes_on_the_results": {"notes": ["With a gap as narrow as this crystal's, r²SCAN+rVV10 can put the wrong valley lowest, as it does in Ge.", "The formation energy is relative to fcc Sr (ferromagnetic in r²SCAN+rVV10, unlike the real metal; the moments lower it by about 8 meV per atom), fcc Ca, rhombohedral Bi and N₂ molecules.", "No moments survive from a start with parallel spins.", "The band gap is direct, at Γ."]}, "run_times": {"relaxation_and_ground_state": ["The learned potential PET-MAD, first guess at the structure, which DFT may not use (5 atoms): 17 s on 4 vCPUs (AMD EPYC).", "Our DFT code, r²SCAN+rVV10 single point, 5 runs (5 atoms): from 6 s (5×5×5 k-mesh, light settings) to 9 s (72 k-points, spin-polarised) on 4 vCPUs (AMD EPYC), summing to 37 s.", "Our DFT code, r²SCAN+rVV10 relaxation (5 atoms, 128 k-points, 6 steps): 11 s on 4 vCPUs (AMD EPYC).", "Our DFT code, r²SCAN+rVV10 single point with band energies, 3 runs (5 atoms, 180 k-points): from 6 s (bands at 3 k-points) to 12 s (bands at 100 k-points) on 4 vCPUs (AMD EPYC), summing to 25 s.", "Our DFT code, r²SCAN+rVV10+SOC single point with band energies (5 atoms, 5×5×5 k-mesh, bands at 9 k-points): 17 s on 4 vCPUs (AMD EPYC).", "Our DFT code, r²SCAN+rVV10+SOC single point with band energies (5 atoms, 5×5×5 k-mesh, with a search for the band edges over many further k-points): 7 s on 16 vCPUs (AMD EPYC).", "Together these used 9.0 vCPU-minutes."]}}